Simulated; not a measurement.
{"series": "Loss of L from Cu(acac)L as a neutral molecule, in the gas", "what_changes": "the ligand L", "about": "These values are gathered from the members' own records, and the series may have further members that aren't given here. A pair of members is compared in the methods that have both. The methods disagree on it if two put it in opposite orders, each by more than any stated margin, and it's otherwise too close to tell if one is within that margin. Signs are counted likewise. A percentage is null where the mean size is within the margin. Agreement between methods doesn't show that they're right.", "quantities": [{"quantity": "the reaction's enthalpy at 298 K, in kJ/mol", "methods_and_checks": ["Single points, in Gaussian bases, on PBE0-D3(BJ) structures, with shared vibrational and spin–orbit terms. CCSD(T) is in a triple-zeta basis, with MP2's correction to quadruple zeta. A member may never have been made. The check that follows covers only the members that are marked as within it. On 25 measured binding enthalpies of neutral ligands (mostly CO on transition metals, and amines and ethers on group 13), ωB97M-V is off by a mean of 13 kJ/mol (12%), and misses the marks that were set beforehand."], "members": [{"member": "Cu(acac)(C2H4) (L = C2H4, ethylene)", "note": "It's within the check.", "ωB97M-V": 146.2, "PBE0-D3(BJ)": 162.0, "r²SCAN-D4": 195.9, "ωB97M(2)": 171.6, "CCSD(T)": 162.6}, {"member": "Cu(acac)(vtms) (L = vtms, vinyltrimethylsilane)", "note": "It's within the check.", "ωB97M-V": 159.9, "PBE0-D3(BJ)": 175.5, "r²SCAN-D4": 209.2, "ωB97M(2)": 187.6, "CCSD(T)": 182.7}, {"member": "Cu(acac)(C2Me2) (L = C2Me2, 2-butyne)", "note": "It's within the check.", "ωB97M-V": 147.5, "PBE0-D3(BJ)": 162.4, "r²SCAN-D4": 195.3, "ωB97M(2)": 171.5, "CCSD(T)": 164.3}, {"member": "Cu(acac)(CO) (L = CO, carbonyl)", "note": "It's within the check.", "ωB97M-V": 136.2, "PBE0-D3(BJ)": 160.2, "r²SCAN-D4": 202.3, "ωB97M(2)": 172.8, "CCSD(T)": 150.2}, {"member": "Cu(acac)(N2) (L = N2, dinitrogen)", "note": "It's within the check.", "ωB97M-V": 61.1, "PBE0-D3(BJ)": 82.0, "r²SCAN-D4": 116.7, "ωB97M(2)": 88.3, "CCSD(T)": 73.8}, {"member": "Cu(acac)(CNMe) (L = CNMe, methyl isocyanide)", "note": "It's within the check.", "ωB97M-V": 158.8, "PBE0-D3(BJ)": 179.2, "r²SCAN-D4": 213.1, "ωB97M(2)": 191.5, "CCSD(T)": 174.3}, {"member": "Cu(acac)(PF3) (L = PF3, trifluorophosphine)", "note": "It's within the check.", "ωB97M-V": 127.6, "PBE0-D3(BJ)": 141.9, "r²SCAN-D4": 174.9, "ωB97M(2)": 155.0, "CCSD(T)": 137.4}, {"member": "Cu(acac)(PH3) (L = PH3, phosphine)", "note": "It's within the check.", "ωB97M-V": 126.6, "PBE0-D3(BJ)": 138.7, "r²SCAN-D4": 161.8, "ωB97M(2)": 147.5, "CCSD(T)": 131.6}, {"member": "Cu(acac)(PMe3) (L = PMe3, trimethylphosphine)", "note": "It's within the check.", "ωB97M-V": 165.5, "PBE0-D3(BJ)": 177.7, "r²SCAN-D4": 200.1, "ωB97M(2)": 187.1, "CCSD(T)": 174.0}, {"member": "Cu(acac)(PEt3) (L = PEt3, triethylphosphine)", "note": "It's within the check.", "ωB97M-V": 176.3, "PBE0-D3(BJ)": 189.1, "r²SCAN-D4": 210.4, "ωB97M(2)": 198.5, "CCSD(T)": 187.2}, {"member": "Cu(acac)(NH3) (L = NH3, ammine)", "note": "It's within the check.", "ωB97M-V": 111.0, "PBE0-D3(BJ)": 114.7, "r²SCAN-D4": 126.0, "ωB97M(2)": 122.9, "CCSD(T)": 119.7}, {"member": "Cu(acac)(NMe3) (L = NMe3, trimethylamine)", "note": "It's within the check.", "ωB97M-V": 120.2, "PBE0-D3(BJ)": 119.2, "r²SCAN-D4": 134.6, "ωB97M(2)": 136.7, "CCSD(T)": 142.1}, {"member": "Cu(acac)(py) (L = py, pyridine)", "note": "It's within the check.", "ωB97M-V": 124.9, "PBE0-D3(BJ)": 130.6, "r²SCAN-D4": 148.7, "ωB97M(2)": 142.3, "CCSD(T)": 137.9}, {"member": "Cu(acac)(NCMe) (L = NCMe, acetonitrile)", "note": "It's within the check. ", "ωB97M-V": 103.2, "PBE0-D3(BJ)": 118.6, "r²SCAN-D4": 144.1, "ωB97M(2)": 124.9, "CCSD(T)": 114.8}, {"member": "Cu(acac)(OH2) (L = OH2, aqua)", "note": "It's within the check.", "ωB97M-V": 65.9, "PBE0-D3(BJ)": 65.5, "r²SCAN-D4": 76.3, "ωB97M(2)": 71.6, "CCSD(T)": 70.0}, {"member": "Cu(acac)(thf) (L = thf, tetrahydrofuran)", "note": "It's within the check.", "ωB97M-V": 81.3, "PBE0-D3(BJ)": 79.3, "r²SCAN-D4": 90.7, "ωB97M(2)": 90.6, "CCSD(T)": 92.7}, {"member": "Cu(acac)(SMe2) (L = SMe2, dimethyl sulfide)", "note": "It's within the check.", "ωB97M-V": 120.0, "PBE0-D3(BJ)": 130.4, "r²SCAN-D4": 150.5, "ωB97M(2)": 137.3, "CCSD(T)": 125.8}], "agreement": {"margin": 4.0, "all methods": {"on_each_member's_sign": {"agree": 17, "disagree": 0}, "on_each_pair's_order": {"agree": 115, "disagree": 13, "too_close_to_tell": 8}}, "PBE0-D3(BJ) against ωB97M-V": {"on_each_member's_sign": {"agree": 17, "disagree": 0}, "on_each_pair's_order": {"agree": 121, "disagree": 1, "too_close_to_tell": 14}, "mean_difference": 11.5, "mean_absolute_difference_as_percent_of_the_mean_size": 9.5, "mean_absolute_difference_in_changes_between_members_as_percent_of_their_mean_size": 23.2}, "r²SCAN-D4 against ωB97M-V": {"on_each_member's_sign": {"agree": 17, "disagree": 0}, "on_each_pair's_order": {"agree": 118, "disagree": 8, "too_close_to_tell": 10}, "mean_difference": 36.4, "mean_absolute_difference_as_percent_of_the_mean_size": 29.0, "mean_absolute_difference_in_changes_between_members_as_percent_of_their_mean_size": 52.1}, "ωB97M(2) against ωB97M-V": {"on_each_member's_sign": {"agree": 17, "disagree": 0}, "on_each_pair's_order": {"agree": 123, "disagree": 2, "too_close_to_tell": 11}, "mean_difference": 21.5, "mean_absolute_difference_as_percent_of_the_mean_size": 17.1, "mean_absolute_difference_in_changes_between_members_as_percent_of_their_mean_size": 24.0}, "CCSD(T) against ωB97M-V": {"on_each_member's_sign": {"agree": 17, "disagree": 0}, "on_each_pair's_order": {"agree": 124, "disagree": 4, "too_close_to_tell": 8}, "mean_difference": 12.3, "mean_absolute_difference_as_percent_of_the_mean_size": 9.8, "mean_absolute_difference_in_changes_between_members_as_percent_of_their_mean_size": 15.9}}}, {"quantity": "the length of the bond that breaks, in Å", "methods_and_checks": ["Relaxed in PBE0-D3(BJ), in the DFT code. On 33 measured gas-phase bond lengths, PBE0-D3(BJ) is off by a mean of 0.009 Å (0.5%), and passes the marks that were set beforehand."], "members": [{"member": "Cu(acac)(CO) (L = CO, carbonyl)", "PBE0-D3(BJ)": 1.765}, {"member": "Cu(acac)(N2) (L = N2, dinitrogen)", "PBE0-D3(BJ)": 1.797}, {"member": "Cu(acac)(CNMe) (L = CNMe, methyl isocyanide)", "PBE0-D3(BJ)": 1.789}, {"member": "Cu(acac)(PF3) (L = PF3, trifluorophosphine)", "PBE0-D3(BJ)": 2.063}, {"member": "Cu(acac)(PH3) (L = PH3, phosphine)", "PBE0-D3(BJ)": 2.109}, {"member": "Cu(acac)(PMe3) (L = PMe3, trimethylphosphine)", "PBE0-D3(BJ)": 2.122}, {"member": "Cu(acac)(PEt3) (L = PEt3, triethylphosphine)", "PBE0-D3(BJ)": 2.126}, {"member": "Cu(acac)(NH3) (L = NH3, ammine)", "PBE0-D3(BJ)": 1.924}, {"member": "Cu(acac)(NMe3) (L = NMe3, trimethylamine)", "PBE0-D3(BJ)": 1.953}, {"member": "Cu(acac)(py) (L = py, pyridine)", "PBE0-D3(BJ)": 1.891}, {"member": "Cu(acac)(NCMe) (L = NCMe, acetonitrile)", "PBE0-D3(BJ)": 1.813}, {"member": "Cu(acac)(OH2) (L = OH2, aqua)", "PBE0-D3(BJ)": 1.967}, {"member": "Cu(acac)(thf) (L = thf, tetrahydrofuran)", "PBE0-D3(BJ)": 1.939}, {"member": "Cu(acac)(SMe2) (L = SMe2, dimethyl sulfide)", "PBE0-D3(BJ)": 2.12}]}]}